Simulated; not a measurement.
{"reaction": "[TaO(OH)₃(H₂O)₂] + C₅H₂F₆O₂ ⇌ [Ta(C₅HF₆O₂)(OH)₄] + 2 H₂O", "what": "Exchange of hydroxide, oxide or water for C₅H₂F₆O₂, to give Ta(V) with 1 × hexafluoroacetylacetonate, at a net charge of 0", "ligand": {"name": "hexafluoroacetylacetonate", "as_a_neutral_molecule": "C₅H₂F₆O₂", "SMILES_without_its_movable_protons,_and_with_its_donors_numbered": "FC(F)(F)C(=[O:1])[CH-:3]C(C(F)(F)F)=[O:2]"}, "about": "An equilibrium in water at 25 °C and infinite dilution, of the sort that decides what wet etches, cleans and polishes dissolve and keep in solution. A complex here has one central atom, and is given in its lowest form found, with whatever number of bound waters that has. Ions and ligands are crossed to fill series, so many of these species would really precipitate, polymerise or react further, or form too slowly to be seen, and none of that is considered.", "series": ["Exchange of hydroxide, oxide or water for C₅H₂F₆O₂, to give M(V) with 1 × hexafluoroacetylacetonate, at a net charge of 0", "Exchange of hydroxide, oxide or water for L, with a charge of 0, to give Ta(V) with 1 × L, at a net charge of 0", "Exchange of hydroxide, oxide or water for C₅H₂F₆O₂, to give Ta(V) with n × hexafluoroacetylacetonate, at a net charge of 0", "Exchange of hydroxide, oxide or water for C₅H₂F₆O₂, to give Ta(V) with 1 × hexafluoroacetylacetonate, at a net charge of q"], "method": {"solvent": "There are two models of the water, both inside a continuum. The fuller one gives each solute 12 explicit outer waters, beyond any that are bound to its centre. The other has no outer waters. The continuum has no hydrogen bonds, and hydrates small or highly charged ions too weakly, so without outer waters a reaction that neutralises charge is often too favourable by many powers of ten.", "structures": "The learned potential OrbMol-v2, with a cheap continuum and corrections from DFT, searched the number of bound waters, the donors, the protons' places, the shape and the conformation. The lowest forms were then relaxed in B3LYP-D4 by PySCF, in C-PCM water with SMD's radii, with def2-SVP on H to F, def2-TZVP on heavier atoms (less the main groups' f functions), and diffuse functions on N, chalcogens and halogens. They were ranked by their free energy in ωB97M-V, the main method, less 8 kJ/mol for each bound water, which is our estimate of its gain from outer waters. The lowest was given outer waters, as were any close second and any likely form with one or two more bound waters, which may last only among outer ones. The lowest of those was then taken, by that method and the potential's vibrations, or by DFT's own where those were in doubt. It's used in every method. The model with no outer waters uses the form from which that cluster was begun, which needn't be its own lowest. Except under its clusters, a species is described below as it is with no outer waters.", "outer_waters": "The learned potential searched about 250 arrangements of the outer waters on that form, and B3LYP-D4 relaxed the whole of the likeliest cluster in which the solute keeps its protons and ligands. Its vibrations are from one-sided differences of DFT's forces, less the potential's estimate of their anharmonic error. A solute X has the chemical potential of X(H₂O)₁₂, less that of (H₂O)₁₂ at a twelfth of the liquid's concentration. One minimum so stands for the liquid's many arrangements. Bound waters may come off as it relaxes, which leaves more than 12 outer ones, and those further ones are subtracted at water's own chemical potential. The solute's conformation isn't searched again among the waters, so it may keep an inner hydrogen bond that they would really open. A free ligand, or an ion with only water's ligands, usually has the mean of two or three independent searches. Any CCSD(T) value with outer waters is ωB97M-V's, plus what CCSD(T) changes in the reaction without them, in which each proton is for this counted as H₃O⁺ less H₂O. There is none if a species has another form among the waters.", "free_energies": "All methods share the terms for nuclear motion: a rigid rotor with B3LYP-D4's unscaled harmonic vibrations, from differences of its forces, with Grimme's free-rotor entropy for modes under about 100 cm⁻¹. Small imaginary wavenumbers, which waters' nearly free turns often give, count as real. The terms include the spin's multiplicity and the symmetry number, which for a complex and its clusters is that of its donors on the nearest ideal polyhedron, halved if it's chiral and its ligand isn't. A linear complex has the whole molecule's, if that is larger. Other forms, conformers and orbital degeneracy aren't counted. Solutes are at 1 mol/L, and water is the pure liquid.", "stand_ins": "So it searched again, with a closed-shell element standing in for the centre, for the outer waters of [TaO(OH)₃(H₂O)₂], and for the outer waters of [Ta(C₅HF₆O₂)(OH)₄]. DFT relaxed both results with the real element, and the second was taken if it was clearly lower or a new form.", "open_forms": "Where one of the free ligand's lowest forms was closed by a hydrogen bond from an acidic OH, its open conformers were searched too, and the lowest was also given outer waters, unless it lay far higher.", "energies": "Final energies are single points by PySCF, in the def2-TZVPD basis with density fitting, in SMD's continuum of water at 25 °C, with SMD18's radii for Br and I and at least 2 Å for each metal. Elements past Kr have def2's scalar-relativistic core potentials, and there is no other relativity, no spin–orbit coupling and no counterpoise correction. The second continuum is C-PCM, with 1.2 times the van der Waals radii (1.32 Å for H, and at least 2.4 Å for metals) and no surface tensions. The values in a vacuum are on the same structures. There most ions with two or more negative charges don't bind their last electrons, which only the basis holds in.", "water": "With outer waters, a water molecule's chemical potential is the step from (H₂O)₁₂ to (H₂O)₁₃, by the means of about 16 searches of each. Without them, it's that of one molecule in the continuum, at 55.34 mol/L.", "properties": "Charges, spins and Wiberg's bond orders are of ωB97M-V's orbitals in SMD, in intrinsic atomic orbitals that are built on the free atoms' Hartree–Fock orbitals. The frontier levels are that calculation's too, where the lowest empty one is often a diffuse state, and the dipole is about the centre of mass.", "tests": "Of 464 species that were searched again with twice the starts, 13 came out over 14 kJ/mol lower with outer waters, which is 2.5 powers of ten in a constant, and 13 as much higher. The largest fall was 25 kJ/mol. Of 925 searches of outer waters on ions that had several, 1 ended over 25 kJ/mol above their middle one, or the lower of two. Such a stray is left out, but wouldn't be noticed in a complex with a ligand, which nearly always has only one. In 189 reactions with no outer waters, ωB97M-V/def2-QZVPPD was 2.9 kJ/mol from the main method on average (4.2% of their free energies' mean size). In 189 reactions with no outer waters, ωB97M-V by Psi4 was 0.9 kJ/mol from the main method on average (1.3% of their free energies' mean size).", "runs": "The runs below include those on rival forms, whose warnings needn't apply to the forms that are used."}, "results": [{"model": "with 12 outer waters", "equation": "[TaO(OH)₃(H₂O)₂] + C₅H₂F₆O₂ ⇌ [Ta(C₅HF₆O₂)(OH)₄] + 2 H₂O", "known_error": "We found too few measured constants of this sort to check it. As a rough guide, this is the check of our binding constants. Against 553 binding constants that were measured, or follow from measured constants, ωB97M-V's values with 12 outer waters were 2.5 powers of ten off on average (50% of their mean size), with a mean error of +1.8.", "scatter": "Independent searches of one solute's outer waters scatter by about 6 kJ/mol, which here is a standard deviation of about 1.4 in the value.", "log₁₀ K of exchange": {"ωB97M-V": 7.8, "PBE0-D3(BJ)": 9.3, "r²SCAN-D4": 9.0}, "agreement": "The 3 methods agree in sign, and span 1.5, or 19% of ωB97M-V's value. They share the structures and the model of the water, whose errors aren't in that spread."}, {"model": "with no outer waters", "equation": "[TaO(OH)₃(H₂O)₂] + C₅H₂F₆O₂ ⇌ [Ta(C₅HF₆O₂)(OH)₄] + 2 H₂O", "known_error": "We found too few measured constants of this sort to check it. As a rough guide, this is the check of our binding constants. Against 553 binding constants that were measured, or follow from measured constants, ωB97M-V's values with no outer waters were 9.3 powers of ten off on average (185% of their mean size), with a mean error of +9.3.", "log₁₀ K of exchange": {"ωB97M-V": 9.2, "PBE0-D3(BJ)": 9.4, "r²SCAN-D4": 9.6, "LC-ωPBE-D3(BJ)": 9.8}, "agreement": "The 4 methods agree in sign, and span 0.6, or 7% of ωB97M-V's value. They share the structures and the model of the water, whose errors aren't in that spread.", "in_another_continuum": {"ωB97M-V in C-PCM": 11.0}}], "free_energy's_parts_kJ_per_mol": {"ωB97M-V energy in a vacuum": -154.6, "ωB97M-V SMD solvation": 113.5, "B3LYP-D4 nuclear motion, with spin and symmetry": -11.3, "total with no outer waters": -52.4, "ωB97M-V change to the model with outer waters": 8.2, "total with 12 outer waters": -44.3}, "species": [{"species": "[TaO(OH)₃(H₂O)₂]", "spin": "singlet", "coordination_number": 6, "shape": "distorted octahedral", "opposite_each_other": ["H₂O and O", "H₂O and OH", "OH and OH"], "bonds_to_the_centre": [{"donor": "O", "B3LYP-D4_lengths_Å": [1.771], "ωB97M-V_bond_orders": [1.7]}, {"donor": "OH", "B3LYP-D4_lengths_Å": [1.96, 1.98, 1.981], "ωB97M-V_bond_orders": [0.83, 0.78, 0.77]}, {"donor": "H₂O", "B3LYP-D4_lengths_Å": [2.268, 2.445], "ωB97M-V_bond_orders": [0.3, 0.19]}], "ωB97M-V_charges_e": {"Ta": 1.89, "OH, on average": -0.46, "H₂O, on average": 0.16, "O": -0.81}, "most_positive_proton": {"on": "O", "ωB97M-V_charge_e": 0.441, "B3LYP-D4_bond_length_Å": 0.971}, "ωB97M-V_levels_eV": {"highest filled": -10.552, "lowest empty": 0.612}, "ωB97M-V_dipole_D": 18.75, "ωB97M-V_SMD_solvation_energy_kJ_per_mol": -246.6, "B3LYP-D4_zero_point_energy_kJ_per_mol": 237.2, "symmetry_number": 1, "searched": {"relaxations by the learned potential": 264, "constitutions ranked by DFT": 14, "forms that DFT began to relax": 7}, "other_forms": [{"form": "[Ta(OH)₅(H₂O)]", "spin": "singlet", "shape": "octahedral", "donors": {"OH": 5, "H₂O": 1}, "free_energy_above_it_with_no_outer_waters_kJ_per_mol": {"ωB97M-V": -6.3, "PBE0-D3(BJ)": -4.6, "r²SCAN-D4": -7.1, "LC-ωPBE-D3(BJ)": -8.1}}, {"form": "[Ta(OH)₅]", "spin": "singlet", "shape": "trigonal bipyramidal", "donors": {"OH": 5}, "free_energy_above_it_with_no_outer_waters_kJ_per_mol": {"ωB97M-V": 4.1, "PBE0-D3(BJ)": -0.4, "r²SCAN-D4": 3.8, "LC-ωPBE-D3(BJ)": -0.5}}], "forms_compared_with_outer_waters": {"about": "Each is from its own search, and as DFT left it. Their free energies are by ωB97M-V and the learned potential's vibrations, and are unsure by about 10 kJ/mol. ", "forms": [{"form": "[TaO(OH)₃(H₂O)₂]", "spin": "singlet", "shape": "octahedral", "donors": {"OH": 3, "H₂O": 2, "O": 1}, "free_energy_kJ_per_mol": 0}, {"form": "[Ta(OH)₅(H₂O)]", "spin": "singlet", "shape": "octahedral", "donors": {"OH": 5, "H₂O": 1}, "free_energy_kJ_per_mol": 1}]}, "its_clusters_with_outer_waters": [{"hydrogen_bonds_given_to_the_outer_waters": 6, "hydrogen_bonds_taken_from_them": 4, "ωB97M-V_charge_on_them_e": 0.1, "B3LYP-D4_bonds_to_the_centre_Å": {"O": [1.796], "OH": [1.96, 1.962, 2.007], "H₂O": [2.196, 2.381]}, "ωB97M-V_chemical_potential_less_that_with_no_outer_waters_kJ_per_mol": -24.8}, {"hydrogen_bonds_given_to_the_outer_waters": 7, "hydrogen_bonds_taken_from_them": 6, "ωB97M-V_charge_on_them_e": 0.1, "B3LYP-D4_bonds_to_the_centre_Å": {"O": [1.787], "OH": [1.928, 1.988, 2.009], "H₂O": [2.242, 2.423]}, "ωB97M-V_chemical_potential_less_that_with_no_outer_waters_kJ_per_mol": -14.5}]}, {"species": "C₅H₂F₆O₂", "spin": "singlet", "the_ligands'_movable_protons_are_on": {"carbonyl O": 1}, "conformation": "closed by a hydrogen bond from an acidic OH to another of its oxygens", "most_positive_proton": {"on": "O", "ωB97M-V_charge_e": 0.419, "B3LYP-D4_bond_length_Å": 0.996}, "ωB97M-V_most_negative_donor's_charge_e": -0.49, "ωB97M-V_levels_eV": {"highest filled": -10.153, "lowest empty": -0.49}, "ωB97M-V_dipole_D": 1.08, "ωB97M-V_SMD_solvation_energy_kJ_per_mol": -0.7, "B3LYP-D4_zero_point_energy_kJ_per_mol": 199.4, "symmetry_number": 1, "searched": {"relaxations by the learned potential": 352, "constitutions ranked by DFT": 4, "forms that DFT began to relax": 9}, "other_forms": [{"form": "C₅H₂F₆O₂", "spin": "singlet", "the_ligands'_movable_protons_are_on": {"C": 1}, "free_energy_above_it_with_no_outer_waters_kJ_per_mol": {"ωB97M-V": 6.2, "PBE0-D3(BJ)": 18.6, "r²SCAN-D4": 24.6, "LC-ωPBE-D3(BJ)": 0.3}}], "forms_compared_with_outer_waters": {"about": "Each is from its own search, and as DFT left it. Their free energies are by ωB97M-V and the learned potential's vibrations, and are unsure by about 10 kJ/mol. ", "forms": [{"form": "C₅H₂F₆O₂", "spin": "singlet", "the_ligands'_movable_protons_are_on": {"carbonyl O": 1}, "conformation": "closed by a hydrogen bond from an acidic OH to another of its oxygens", "free_energy_kJ_per_mol": 0}, {"form": "C₅H₂F₆O₂", "spin": "singlet", "the_ligands'_movable_protons_are_on": {"C": 1}, "free_energy_kJ_per_mol": 5}]}, "its_clusters_with_outer_waters": [{"hydrogen_bonds_given_to_the_outer_waters": 0, "hydrogen_bonds_taken_from_them": 2, "ωB97M-V_charge_on_them_e": -0.06, "ωB97M-V_chemical_potential_less_that_with_no_outer_waters_kJ_per_mol": 34.6}, {"hydrogen_bonds_given_to_the_outer_waters": 0, "hydrogen_bonds_taken_from_them": 1, "ωB97M-V_charge_on_them_e": -0.03, "ωB97M-V_chemical_potential_less_that_with_no_outer_waters_kJ_per_mol": 24.2}, {"hydrogen_bonds_given_to_the_outer_waters": 0, "hydrogen_bonds_taken_from_them": 2, "ωB97M-V_charge_on_them_e": -0.04, "ωB97M-V_chemical_potential_less_that_with_no_outer_waters_kJ_per_mol": 29.5}]}, {"species": "[Ta(C₅HF₆O₂)(OH)₄]", "spin": "singlet", "coordination_number": 6, "shape": "distorted octahedral", "opposite_each_other": ["OH and OH", "OH and carbonyl O of C₅HF₆O₂", "OH and carbonyl O of C₅HF₆O₂"], "bonds_to_the_centre": [{"donor": "carbonyl O of C₅HF₆O₂", "B3LYP-D4_lengths_Å": [2.203, 2.207], "ωB97M-V_bond_orders": [0.35, 0.35]}, {"donor": "OH", "B3LYP-D4_lengths_Å": [1.918, 1.918, 1.925, 1.927], "ωB97M-V_bond_orders": [0.94, 0.94, 0.94, 0.92]}], "ωB97M-V_charges_e": {"Ta": 1.99, "C₅HF₆O₂": -0.52, "OH, on average": -0.37}, "most_positive_proton": {"on": "O", "ωB97M-V_charge_e": 0.423, "B3LYP-D4_bond_length_Å": 0.97}, "ωB97M-V_levels_eV": {"highest filled": -9.797, "lowest empty": -0.672}, "ωB97M-V_dipole_D": 4.23, "ωB97M-V_SMD_solvation_energy_kJ_per_mol": -72.1, "B3LYP-D4_zero_point_energy_kJ_per_mol": 305.3, "symmetry_number": 2, "searched": {"relaxations by the learned potential": 220, "constitutions ranked by DFT": 25, "forms that DFT began to relax": 9}, "other_forms": [{"form": "[Ta(C₅HF₆O₂)(OH)₄(H₂O)]", "spin": "singlet", "shape": "octahedral", "donors": {"carbonyl O of C₅HF₆O₂": 1, "OH": 4, "H₂O": 1}, "free_energy_above_it_with_no_outer_waters_kJ_per_mol": {"ωB97M-V": 24.3, "PBE0-D3(BJ)": 24.0, "r²SCAN-D4": 22.6, "LC-ωPBE-D3(BJ)": 26.8}}], "B3LYP-D4_harmonic_wavenumbers_cm⁻¹": "28 41 48 56 72 95 99 106 133 146 166 182 197 201 210 242 250 252 255 262 293 311 331 342 343 366 452 461 473 492 496 513 528 532 585 594 609 635 663 665 708 742 747 778 822 835 969 1103 1106 1109 1150 1174 1181 1251 1371 1489 1592 1687 3267 3796 3800 3820 3824", "B3LYP-D4_atoms_Å": "Ta 0.000 0.000 0.000; F -5.478 1.058 0.487; C -4.384 0.516 1.036; F -4.145 1.152 2.195; F -4.665 -0.768 1.330; C -3.145 0.587 0.118; O -2.085 0.210 0.682; C -3.298 1.020 -1.202; C -2.201 1.064 -2.069; C -2.408 1.515 -3.531; F -1.627 2.574 -3.809; F -2.058 0.524 -4.370; F -3.674 1.856 -3.803; O -1.008 0.758 -1.810; H -4.279 1.317 -1.561; O -0.684 -1.678 -0.656; O 0.526 -0.618 1.739; O 1.667 -0.035 -0.948; O 0.057 1.873 0.442; H -1.537 -1.904 -1.055; H 0.476 -1.541 2.031; H 1.964 -0.768 -1.508; H -0.598 2.576 0.329", "its_clusters_with_outer_waters": [{"hydrogen_bonds_given_to_the_outer_waters": 4, "hydrogen_bonds_taken_from_them": 3, "ωB97M-V_charge_on_them_e": 0.17, "B3LYP-D4_bonds_to_the_centre_Å": {"carbonyl O of C₅HF₆O₂": [2.188, 2.245], "OH": [1.899, 1.908, 1.937, 1.944]}, "ωB97M-V_chemical_potential_less_that_with_no_outer_waters_kJ_per_mol": -0.1}], "the_first_cluster's_B3LYP-D4_atoms_Å": "Ta 0.000 0.000 0.000; F -5.551 0.605 -0.200; C -4.494 0.051 0.406; F -4.530 0.405 1.702; F -4.642 -1.286 0.349; C -3.147 0.458 -0.225; O -2.152 -0.003 0.399; C -3.143 1.249 -1.374; C -1.938 1.640 -1.979; C -1.997 2.496 -3.264; F -1.107 3.497 -3.209; F -1.686 1.734 -4.331; F -3.206 3.031 -3.484; O -0.774 1.351 -1.617; H -4.087 1.575 -1.801; O -0.538 -1.330 -1.311; O 0.344 -1.198 1.434; O 1.778 0.125 -0.759; O 0.008 1.642 0.972; H -1.413 -1.700 -1.579; H 0.627 -2.127 1.175; H 2.139 -0.743 -1.118; H -0.376 2.539 0.775; O 1.385 0.624 -4.784; H 1.692 1.202 -4.045; H 2.146 0.556 -5.380; O 4.381 0.798 -0.008; H 4.580 1.697 -0.309; H 3.419 0.682 -0.177; O -1.231 -4.529 -0.557; H -1.773 -3.942 -1.131; H -1.172 -5.367 -1.039; O 2.686 -2.219 -1.621; H 3.639 -1.996 -1.761; H 2.246 -2.221 -2.498; O 5.261 -1.274 -1.634; H 5.033 -0.479 -1.093; H 5.585 -0.922 -2.477; O 2.197 2.126 -2.586; H 3.159 2.226 -2.649; H 2.060 1.414 -1.914; O -2.655 -2.727 -2.178; H -3.588 -2.466 -2.156; H -2.393 -2.788 -3.134; O 1.166 -3.535 0.446; H 1.713 -3.176 -0.285; H 0.353 -3.894 0.017; O -0.870 4.044 0.212; H -0.108 4.256 -0.386; H -0.857 4.730 0.896; O -1.585 -2.787 -4.674; H -1.449 -3.678 -5.032; H -0.684 -2.476 -4.402; O 0.779 -1.826 -3.653; H 1.001 -0.959 -4.071; H 0.322 -1.589 -2.808; O 1.262 4.485 -1.447; H 2.014 4.834 -0.946; H 1.590 3.641 -1.843"}], "run_times": ["a search by a learned potential (OrbMol-v2, with a cheap continuum), with single points by B3LYP-D4 in C-PCM water in PySCF, 3 runs (3 to 15 atoms): 18 to 164 s each on 8 vCPUs (AMD EPYC, Intel Xeon).", "relaxation of the likeliest forms by B3LYP-D4 in C-PCM water, in PySCF, 3 runs (14 to 15 atoms): 235 to 387 s each on 8 vCPUs (AMD EPYC).", "a search by a learned potential (OrbMol-v2, with a cheap continuum), with single points and forces by B3LYP-D4 in C-PCM water in PySCF, 2 runs (15 to 20 atoms): 154 to 181 s each on 8 vCPUs (AMD EPYC).", "relaxation of the likeliest forms by B3LYP-D4 in C-PCM water, in PySCF, 2 runs (3 to 11 atoms): 17 to 43 s each on 4 vCPUs (AMD EPYC, Intel Xeon).", "vibrations by B3LYP-D4 in C-PCM water, in PySCF, 2 runs (3 to 11 atoms): 5 to 230 s each on 4 vCPUs (AMD EPYC, Intel Xeon).", "def2-TZVPD single points in PySCF, in four functionals in SMD water, and in ωB97M-V also in C-PCM and a vacuum, 11 runs (3 to 15 atoms): 11 to 678 s each on 4 vCPUs (AMD EPYC, Intel Xeon).", "vibrations by B3LYP-D4 in C-PCM water, in PySCF, 6 runs (14 to 26 atoms): 143 to 1,542 s each on 16 vCPUs (AMD EPYC, Intel Xeon).", "a search for forms with more bound waters by a learned potential (OrbMol-v2, with a cheap continuum), with single points by B3LYP-D4 in C-PCM water in PySCF, 2 runs (17 to 26 atoms): 41 to 148 s each on 8 vCPUs (AMD EPYC).", "a search of outer waters by a learned potential (OrbMol-v2, with a cheap continuum), 11 runs (50 to 59 atoms): 488 to 1,275 s each on 32 vCPUs (AMD EPYC, Intel Xeon).", "relaxation with outer waters by B3LYP-D4 in C-PCM water, in PySCF, 14 runs (50 to 51 atoms): 409 to 2,836 s each on 16 vCPUs (AMD EPYC, Intel Xeon).", "a search of outer waters by a learned potential (OrbMol-v2, with a cheap continuum), with a closed-shell stand-in for the centre, 5 runs (50 to 59 atoms): 758 to 1,443 s each on 32 vCPUs (AMD EPYC, Intel Xeon).", "def2-TZVPD single points in PySCF, in three functionals in SMD water, 4 runs (50 atoms): 920 to 1,145 s each on 16 vCPUs (AMD EPYC).", "vibrations with outer waters by B3LYP-D4 in C-PCM water, in PySCF, 14 runs (50 to 59 atoms): 1,307 to 3,701 s each on 32 vCPUs (AMD EPYC, Intel Xeon).", "def2-TZVPD single points in PySCF, in three functionals in SMD water, 7 runs (51 to 59 atoms): 689 to 1,604 s each on 32 vCPUs (AMD EPYC, Intel Xeon).", "a search by a learned potential (OrbMol-v2, with a cheap continuum), with single points and forces by B3LYP-D4 in C-PCM water in PySCF (32 atoms): 808 s on 16 vCPUs (AMD EPYC).", "relaxation of the likeliest forms by B3LYP-D4 in C-PCM water, in PySCF (26 atoms): 1,819 s on 16 vCPUs (Intel Xeon).", "def2-TZVPD single points in PySCF, in four functionals in SMD water, and in ωB97M-V also in C-PCM and a vacuum, 4 runs (23 to 26 atoms): 1,019 to 1,200 s each on 8 vCPUs (AMD EPYC).", "relaxation with outer waters by B3LYP-D4 in C-PCM water, in PySCF, 2 runs (59 atoms): 1,879 to 2,364 s each on 32 vCPUs (AMD EPYC)."]}